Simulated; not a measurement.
{"formula": "MgV2O4", "space_group": "P1", "property": "effective masses", "method": {"name": "r²SCAN+U without spin–orbit coupling or phonons, as the bare bands' conductivity masses, averaged over each edge's carriers at 300 K", "program": "The DFT code and BoltzTraP2 26.3.1"}, "notes": ["A carrier's mass is the harmonic mean over directions.", "The distance to the next band is the least at one k-point, among the states within 0.1 eV of the edge.", "A density-of-states mass is that of one band with both spins which would hold as many carriers.", "The moments are held in their order, which a real crystal may have lost at 300 K. Another order, even of nearly the same energy, can halve or double a heavy mass.", "Values are capped at 50 mₑ. A heavier mass is only rough, and the interpolation's noise can make it far too light.", "These masses can depend strongly on the U, and with the same U two codes differed by a quarter in one of our tests. Real carriers in such a crystal may hop as small polarons, which are left out.", "Coordinates of k are in the reciprocal axes of the conventional cell.", "The remaining notes are on the crystal's structure and ground state.", "In our tests on oxides, the gap in r²SCAN with a U missed measured ones by 0.5 eV on average, and was about as often too wide as too narrow.", "r²SCAN+U can choose the wrong magnetic order, or give one to a crystal that really has none.", "With a U, an order of the d orbitals can distort a crystal far more than it really does."], "caution": "Some of these results are doubtful; see the notes after them.", "structure": {"cell": {"a": 5.944, "b": 5.946, "c": 14.63, "alpha": 89.55, "beta": 89.56, "gamma": 60.28}, "sites": [["Mg", "1a", 0, 0, 0], ["Mg", "1a", 0.0012, 0.0063, 0.6271], ["Mg", "1a", 0.0022, 0.9996, 0.25], ["Mg", "1a", 0.3377, 0.3341, 0.3323], ["Mg", "1a", 0.6683, 0.6708, 0.6695], ["Mg", "1a", 0.6695, 0.6677, 0.9153], ["V", "1a", 0.1686, 0.1679, 0.7919], ["V", "1a", 0.1692, 0.6736, 0.7913], ["V", "1a", 0.3336, 0.3329, 0.9579], ["V", "1a", 0.3336, 0.3379, 0.5822], ["V", "1a", 0.3383, 0.8349, 0.4579], ["V", "1a", 0.4968, 0.0023, 0.1238], ["V", "1a", 0.4992, 0.5025, 0.1247], ["V", "1a", 0.6725, 0.6644, 0.2899], ["V", "1a", 0.6733, 0.1699, 0.7909], ["V", "1a", 0.8347, 0.8354, 0.4577], ["V", "1a", 0.8355, 0.3389, 0.4571], ["V", "1a", 0.9993, 0.5006, 0.1246], ["O", "1a", 0.0079, 0.0077, 0.8671], ["O", "1a", 0.0097, 0.996, 0.3847], ["O", "1a", 0.0331, 0.4877, 0.8714], ["O", "1a", 0.1538, 0.1692, 0.5364], ["O", "1a", 0.162, 0.69, 0.5376], ["O", "1a", 0.1744, 0.639, 0.0432], ["O", "1a", 0.1821, 0.1725, 0.0472], ["O", "1a", 0.3098, 0.8512, 0.7149], ["O", "1a", 0.3263, 0.3446, 0.1983], ["O", "1a", 0.3323, 0.3335, 0.7121], ["O", "1a", 0.3588, 0.8193, 0.2023], ["O", "1a", 0.4894, 0.4902, 0.8688], ["O", "1a", 0.4972, 0.0308, 0.8739], ["O", "1a", 0.5146, 0.972, 0.3763], ["O", "1a", 0.525, 0.5074, 0.3769], ["O", "1a", 0.6378, 0.1837, 0.0458], ["O", "1a", 0.6623, 0.6758, 0.5326], ["O", "1a", 0.6735, 0.6579, 0.0507], ["O", "1a", 0.685, 0.1591, 0.5352], ["O", "1a", 0.8108, 0.8316, 0.2052], ["O", "1a", 0.8252, 0.3613, 0.2073], ["O", "1a", 0.8418, 0.3139, 0.7131], ["O", "1a", 0.8479, 0.8474, 0.7165], ["O", "1a", 0.981, 0.5175, 0.3805]], "relaxed_in": "r²SCAN+U (U = 1 eV on V)", "starting_structure": "a calculated one from the Materials Project"}, "values": {"electron_mass_mₑ": 8.9, "electron_masses_by_direction_mₑ": {"at 2° from b": 3.5, "at 2° from the normal to the bc plane": 20, "along c": "over 50"}, "electron_density_of_states_mass_mₑ": 7.7, "effective_density_of_conduction_states_at_300_K_per_cm3": 5.3e+20, "conduction_bottom_at": "zone-boundary point k = (0.5, 0, 0)", "distance_to_the_next_conduction_band_of_its_spin_eV": 0.03, "distance_to_the_conduction_bottom_of_the_other_spin_eV": 0.01, "hole_mass_mₑ": 11, "hole_masses_by_direction_mₑ": {"at 5° from the normal to the bc plane": 5.4, "at 5° from b": 10, "along c": "over 50"}, "hole_density_of_states_mass_mₑ": 4.3, "effective_density_of_valence_states_at_300_K_per_cm3": 2.2e+20, "valence_top_at": "zone-boundary point k = (0.5, 0, 0.5)", "distance_to_the_next_valence_band_of_its_spin_eV": 0.13, "distance_to_the_valence_top_of_the_other_spin_eV": 0.14}, "ground_state": {"method": "r²SCAN+U", "program": "dft", "energy_above_hull_meV_per_atom": 15, "magnetic_order": "ferrimagnetic", "kind_of_order_is_decided_in_this_method": false}, "notes_on_the_results": {"notes": ["The conduction band comes within 0.02 eV of its bottom at the zone-boundary point k = (0.5, 0, 0.5) too.", "Electrons, whose edge lies at the zone-boundary point k = (0.5, 0, 0): 3.50 mₑ at 2° from b, 20.0 at 2° from the normal to the bc plane and 9700 along c, with a harmonic mean of 8.93. Their band comes within 0.02 eV of that edge at the zone-boundary point k = (0.5, 0, 0.5), where the gap counts as direct. Their density-of-states mass, that of one band with both spins which would hold as many carriers as all their valleys do, is 7.67 mₑ. At the edge's own wavevector, the next band of its spin lies 0.25 eV higher. Among the states within 0.1 eV of the edge, that vertical distance falls to about 0.03 eV. The other spin's edge lies about 0.01 eV higher.", "Holes, whose edge lies at the zone-boundary point k = (0.5, 0, 0.5): 5.37 mₑ at 5° from the normal to the bc plane, 10.5 at 5° from b and 320 along c, with a harmonic mean of 10.5. Their density-of-states mass, that of one band with both spins which would hold as many carriers as all their valleys do, is 4.26 mₑ. At the edge's own wavevector, the next band of its spin lies 0.18 eV lower. Among the states within 0.1 eV of the edge, that vertical distance falls to about 0.13 eV. The other spin's edge lies about 0.14 eV lower.", "HSE06 puts the conduction bottom at Γ, so the electrons' masses may differ from these.", "The gap of these bands, 0.97 eV, is well under HSE06's, 2.32, but HSE06 can overstate the gaps of such compounds, so either may be the nearer.", "The remaining notes are on the crystal's structure and ground state.", "The crystal's relaxation began in space group P3m1 with 42 atoms in the primitive cell, and didn't keep that symmetry.", "The crystal lies 15 meV per atom above another structure of this formula, one from the Materials Project in space group I4_1/a.", "The magnetic order is undecided, since the lowest states are too close to rank with confidence."], "on_the_method": {"known_error": "We have no test on magnets or on bands as narrow as its electrons' and holes', whose masses depend strongly on the functional and the U, and whose real carriers often hop as small polarons."}}, "run_times": {"this_property": ["r²SCAN+U single point with band energies, 5 runs (42 atoms, 128 k-points, spin-polarised): from 2.7 min (bands at 1 k-point) to 11 min (bands at 320 k-points) on 16 vCPUs (AMD EPYC), summing to 37 min.", "BoltzTraP2, band interpolation and Boltzmann transport (42 atoms, 22 bands, 327 irreducible k-points): 7 s on 4 vCPUs (Intel Xeon).", "Together these used 9.8 vCPU-hours."]}}